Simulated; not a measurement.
{"formula": "Sr3TeSe2", "space_group": "P-3m1", "property": "refractive index and optical absorption", "method": {"name": "r²SCAN+rVV10 by independent particles, moved to HSE06's gap, without excitons, local fields, phonons or spin–orbit coupling", "program": "dft", "known_error": "In our tests on 54 crystals with direct gaps over 1.2 eV, it missed the refractive index measured below the gap by 3% on average, while Abbe numbers were about a quarter too high, and absorption near the edge was often only half the measured."}, "notes": ["If p, d or f levels of Te form a band edge, spin–orbit coupling mixes them, which can shrink the spread between polarisations.", "The onsets share the error of HSE06's gap. In our tests on 150 semiconductors to which it gave 1 to 4 eV, HSE06 missed the measured gap by 0.3 eV on average, and was up to about 1 eV too narrow in ionic ones.", "The remaining notes are on the crystal's structure and ground state.", "The gap in r²SCAN+rVV10 is typically 20 to 30% too narrow, by our tests.", "With spin–orbit coupling a gap in r²SCAN+rVV10 is usually too narrow, so it needn't be nearer the real one than the gap without."], "caution": "Some of these results are doubtful; see the notes after them.", "values": {"refractive_index_at_long_wavelengths": 2.24, "electronic_permittivity": 5.0, "refractive_index_at_589_nm": 2.37, "birefringence_at_long_wavelengths": 0.003, "birefringence_at_589_nm": 0.0, "abbe_number": null, "onset_of_direct_absorption_at_1_per_μm_eV": 3.18, "onset_above_band_gap_eV": 0.65, "onset_of_direct_absorption_at_10_per_μm_eV": 3.56, "direct_absorption_at_589_nm_per_μm": 0, "efficiency_of_an_ideal_solar_cell_0.5_μm_thick_by_direct_absorption_percent": 2.2}, "structure": {"cell": {"a": 4.51, "c": 11.07}, "sites": [["Sr", "1a", 0, 0, 0], ["Sr", "2d", "1/3", "2/3", 0.3195], ["Te", "1b", 0, 0, 0.5], ["Se", "2d", "1/3", "2/3", 0.8403]], "relaxed_in": "r²SCAN+rVV10", "starting_structure": "a calculated one from the Open Quantum Materials Database"}, "ground_state": {"method": "r²SCAN+rVV10", "program": "dft", "energy_above_hull_meV_per_atom": 15, "magnetic_order": "none"}, "notes_on_the_results": {"notes": ["Every transition is moved up by 0.45 eV, which makes the least direct gap 3.17 eV, as in HSE06. The band gap in HSE06 is 2.53 eV, and without phonons nothing is absorbed between the two.", "The transition across r²SCAN+rVV10's least direct gap, at M, is allowed: its Kane energy 2|p|²/m is 1.37 eV, as a mean over polarisations (2.1 across c and 0.00 along c).", "Some polarisation reaches 1 per μm at 3.17 eV, and at 3.47 eV all of them do, a spread of 0.30 eV. By axis, it is first reached at 3.17 eV across c and 3.47 eV along c.", "Up to 10 eV, the mean ε₂, smoothed, has a peak of 7.9 at 6.4 eV.", "The index rises by 0.1135 from 656 to 486 nm, for an Abbe number of 12.0, which doesn't count, since with phonons the crystal would absorb some of that light across its indirect gap.", "Sunlight (AM1.5G) offers 5.9 mA/cm² above the band gap of 2.53 eV, of which a film 500 nm thick on a mirror, with no reflection at its front, absorbs 1.1 by direct transitions. With only the radiative loss of a perfect absorber with that gap, a film's efficiency would be 2.2%. With so indirect a gap a real film also absorbs with a phonon's help, as silicon does, and could be far more efficient.", "Spin–orbit coupling, which is left out, narrows the least direct gap by 0.11 eV, and may move the onsets by as much."]}, "run_times": {"this_property": ["HSE06 single point with band energies (6 atoms, 50 k-points, bands at 1 k-point): 16 s on 16 vCPUs (AMD EPYC).", "r²SCAN+rVV10 single point with independent-particle optics, 2 runs (6 atoms, 72 k-points): 17 s (1 k-point for the optics, 30 empty bands) and 3.9 min (50 empty bands) on 4 vCPUs (AMD EPYC).", "Together these used 21 vCPU-minutes."]}}